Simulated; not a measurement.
{"formula": "Ba2Au5Ga5", "space_group": "Amm2", "property": "orbital make-up of the electronic states", "method": {"name": "r²SCAN, with Löwdin's projections of the states", "program": "our DFT code", "known_error": "In our tests on 61 crystals, our DFT code and VASP agreed within 0.05 eV on a centre and 1 point on a share nine times in ten, but another choice of orbitals often changes a share by 10 to 60% of itself, and typically moves a centre by 0.1 eV, or by 0.3 for an early metal's d and 0.7 for a metal's p."}, "notes": ["Our DFT code projects the states on free atoms' orbitals, made orthogonal by Löwdin's method, and our own script averages over energy, so counts and shares are approximate.", "A shell's centre is the mean energy of the middle 80% of its filled states, over all its element's atoms, and its marks are the means around their 10% and 90% points. Its count includes its share of the bonds, so a formally empty shell has one too.", "Energies are from the Fermi level, and states are counted down to −12 eV, or −17 for Ba 5p, Ga 4s and Ga 4p. A shell may have gaps between its marks, so its centre is a mean and needn't be a level. Weight in a distant band can pull a mark far out, and the centre too.", "Densities of states are of both spins, and are converged to about 5%, except beside narrow peaks and in dips. Those at the Fermi level are averaged over about 0.1 eV, so beside a steep edge they take in its tail.", "The rest of the states lies in shells that aren't named, such as most elements' outer s, or in no orbital, as between the atoms. Most metals' empty p shells aren't projected on, so their neighbours' counts and shares take in part of that weight.", "The empty d shell of Ba is projected on for the shares, and not for the counts.", "The d shell of Ba is wide enough to take in part of the neighbours' states, so its weight at the Fermi level can be too high.", "These states are calculated without spin–orbit coupling, which would split Au 5d and Ba 5p."], "structure": {"cell": {"a": 5.666, "b": 10.836, "c": 8.483}, "sites": [["Ba", "2a", 0, 0, 0], ["Ba", "2b", 0.5, 0, 0.345], ["Au", "2a", 0, 0, 0.5971], ["Au", "4d", 0, 0.1901, 0.3678], ["Au", "4e", 0.5, 0.1865, 0.9502], ["Ga", "2b", 0.5, 0, 0.7579], ["Ga", "8f", 0.2497, 0.2014, 0.6586]], "relaxed_in": "r²SCAN", "starting_structure": "a calculated one, made by putting other elements into a structure from the Materials Project or the Crystallography Open Database and relaxing it with the learned potential PET-OMat"}, "values": {"filled_shells": {"Ba 5p": {"electrons_per_atom": 6.0, "centre_eV": -13.98, "lower_mark_eV": -14.2, "upper_mark_eV": -13.4}, "Au 5d": {"electrons_per_atom": 9.6, "centre_eV": -5.01, "lower_mark_eV": -6.2, "upper_mark_eV": -3.8}, "Ga 4s": {"electrons_per_atom": 1.2, "centre_eV": -6.78, "lower_mark_eV": -9.9, "upper_mark_eV": -1.7}, "Ga 4p": {"electrons_per_atom": 2.5, "centre_eV": -3.68, "lower_mark_eV": -8.3, "upper_mark_eV": -0.5}}, "states_at_the_fermi_level_per_eV_per_atom": 0.27, "mean_states_per_eV_per_atom_in_ranges_from_the_fermi_level": {"−1.5 to 0 eV": 0.35, "−0.3 to 0 eV": 0.3, "0 to 0.3 eV": 0.31, "0 to 1.5 eV": 0.33}, "shares_at_the_fermi_level_percent": {"Ga 4p": 37, "Ba 5d": 26, "Au 5d": 9, "Ga 4s": 8, "the rest": 21}, "states_at_the_fermi_level_per_eV_per_atom_of_its_element": {"Ba 5d": 0.43, "Au 5d": 0.057, "Ga 4s": 0.051, "Ga 4p": 0.24}}, "ground_state": {"method": "r²SCAN", "program": "our DFT code", "energy_above_hull_meV_per_atom": 2, "magnetic_order": "none"}, "notes_on_the_results": {"notes": ["Within 1.5 eV of the Fermi level the density of states, per eV and atom and averaged over about 0.1 eV, is highest (0.57) at +1.35 eV. Within 1.5 eV of the Fermi level it is lowest (0.21) at +0.55 eV."]}, "run_times": {"this_property": ["Our DFT code, r²SCAN single point with density of states, 2 runs (12 atoms, 252 k-points, 1,200-point k-mesh for the density of states): 63 to 77 s each on 16 vCPUs (AMD EPYC).", "Of these, the runs added for the analysis of the shells (methods run: r²SCAN) used 21 vCPU-minutes.", "Of these, the runs added for the analysis of the Fermi level (methods run: r²SCAN) used 17 vCPU-minutes.", "A calculation may also rest on runs that weren't added for it."]}}